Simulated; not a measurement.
{"formula": "KC8", "space_group": "Fddd", "property": "Seebeck coefficient against doping and temperature", "of": {"carriers": "electrons"}, "method": {"name": "Boltzmann equation at a constant relaxation time, on r²SCAN's bands with spin–orbit coupling", "program": "The DFT code and BoltzTraP2 26.3.1", "known_error": "In our tests on six undoped semimetals at 300 K, it had the wrong sign in four, and missed the measured coefficients by 9 to 177 μV/K. In later tests with the DFT code on ScAs and WSi₂, whose bands overlap by over 1 eV, it had the right signs, and missed their small coefficients by up to 7 μV/K. Our only test on a doped crystal whose bands overlap by over 0.1 eV in r²SCAN was Cu₃SbSe₄, which is really a semiconductor, and there it missed measured coefficients by up to 340 μV/K."}, "notes": ["Each mass is that of one parabolic band with as many electrons and the same conductivity or Seebeck coefficient. Those are of the electrons alone, and count the undoped crystal's own among them.", "While one sign of carrier conducts, the coefficient depends on how the relaxation time changes with energy, and not on its length. The second set of values has scattering in proportion to the density of states, which in doped crystals missed measurements by more, nearly always falling short, and sometimes had the wrong sign. Among undoped semimetals it had the measured sign in CoSi, NbP, NbAs, TaAs and ScAs, but on r²SCAN's bands not in Fe₂VAl.", "Doping only moves the Fermi level in the static crystal's bands, which is crude at 10²¹ per cm³. Phonon drag and polarons are left out, and whether the crystal can be so doped or so heated isn't calculated."], "caution": "Some of these results are doubtful; see the notes after them.", "values": {"seebeck_coefficient_microvolt_per_K": null}, "structure": {"origin_choice": 2, "cell": {"a": 4.952, "b": 8.578, "c": 21.233}, "sites": [["K", "8a", 0.125, 0.125, 0.125], ["C", "32h", 0.1249, 0.2917, 0.5012], ["C", "32h", 0.1248, 0.2917, 1]], "relaxed_in": "r²SCAN", "starting_structure": "a calculated one from the Materials Project"}, "ground_state": {"method": "r²SCAN", "program": "dft", "energy_above_hull_meV_per_atom": 0, "magnetic_order": "none"}, "notes_on_the_results": {"notes": ["The interpolation misses further points by about 20 meV, which is more than our check allows. So the figures are only a guide, and aren't counted as this crystal's values.", "The undoped crystal's own electrons and holes change the coefficient by 10 μV/K or more up to 10¹⁹ per cm³ at 300 K, up to 10²⁰ at 600 K and up to 10²⁰ at 900 K, and the second set's often at heavier doping and lower temperature too. Those values hang on the overlap, and on giving electrons and holes the same relaxation time. r²SCAN can close a real gap.", "The bands have an overlap of 2.92 eV, against an overlap of 2.69 eV without spin–orbit coupling. A narrow gap or an overlap can change much with the method, and these results with it.", "Within 0.3 eV of their bottom, the conduction bands have minima at a point near k = (0.33, 1, 0) (2 valleys). Here k is in the reciprocal axes of the conventional cell. Valleys with a barrier of under 15 meV between them count as one.", "BoltzTraP2 interpolated the bands from 823 k-points that symmetry leaves distinct, and misses further points in and around the overlap by about 20 meV.", "If the real crystal has a gap, even HSE06 may leave it too narrow or closed, since the structure was relaxed without one, which can move the bonds that set it.", "The undoped values hang on the overlap, and the coefficient above all on the assumption that electrons and holes have the same relaxation time.", "The values without an axis are for grains of all orientations side by side. It can conduct under 5% as well along c as it does at best, so the coefficient there is of little use, and a few carriers of the other sign can set it.", "The highest power factor is sought among the dopings of 10¹⁷ to 10²¹ per cm³ that give the coefficient the carriers' own sign, and leave the Fermi level within 0.5 eV of the overlap. At 600 and 900 K it is still rising at one of those limits. At 300, 600 and 900 K its coefficient is under 100 μV/K in size, so the carriers' own conduction of heat would leave a poor thermoelectric."]}, "run_times": {"this_property": ["r²SCAN+SOC single point with band energies, 4 runs (18 atoms, 240 k-points): from 26 s (bands at 50 k-points) to 72 s (bands at 256 k-points) on 16 vCPUs (AMD EPYC), summing to 3.6 min.", "BoltzTraP2, band interpolation and Boltzmann transport (18 atoms, 10 bands, 823 irreducible k-points): 44 s on 4 vCPUs (AMD EPYC).", "BoltzTraP2, band interpolation and search for valleys (18 atoms, 10 bands, 823 irreducible k-points): 34 s on 4 vCPUs (AMD EPYC).", "Together these used 62 vCPU-minutes."]}}